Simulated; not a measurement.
{"material": "Ir(001) on TiO₂(110) (brookite structure)", "family": "metal films on oxides and halides", "design": {"metal": "Ir(001)", "substrate": "brookite-TiO2(110)"}, "interface": "Ir(001) on TiO₂(110) (brookite structure)", "metal_structure": "fcc", "model": "A clean film on a clean face, at 0 K. It is strained to a common cell with at least six of its atoms to a layer, and never to a smaller one or a multiple of that, even where the two lattices match, so it usually meets the face at many different sites. The work of adhesion is the work to part them, or twice the metal's surface energy if that is less. The contact angle follows from it by the Young–Dupré equation.", "method": "r²SCAN+rVV10 with PAW at 450 eV, in the DFT code. The learned potential PET-MAD searched for the face's reconstruction and the film's placing, and DFT relaxed the lowest that it found, with the ceramic's lower half held and the film's outer layers rigid. There is no dipole correction. Each material's crystal and surface energy, and an insulator's band edges, were calculated once beforehand, and aren't among this design's timed runs.", "check_against_measurements": {"summary": "The work of adhesion was compared with published wetting, mostly read at second hand (Harding 1970, Ogino 1973, Li 1992, Gladkikh 2015, and others). Nearly all is of liquid drops, whose works were divided by 0.78, the median ratio of the liquids' measured tensions to the calculated surface energies. On 46 pairs, changes were 0.73 J/m² off, against 0.84 for predicting none, but changes of substrate alone were no better than predicting none, and Fe, Co and Ni on silica came out about 1 J/m² too low. So the least change is supported only for a change of metal. A single contact angle, fitted to all pairs, does better, at 0.60. Pairs that reacted in the laboratory were left out, though some are allowed here, such as Ti on MgO. The angle was not scored, and the height and the barrier are unchecked. Three pairs that were found later, on Y₂O₃ and BaTiO₃, were missed by 0.4 to 0.6 J/m², and leave those figures nearly as they are. Only 16 of the listed crystals were compared, so the rest are unchecked, as are films of Sb, Bi and compounds.", "properties": {"work of adhesion": {"bar": "missed, with an error in a change of 0.73 J/m² where at most 0.45 was allowed, and 73% of signs right where 80% were needed", "least_change_taken_as_resolved": "0.8 J/m²"}}, "failed": {"a work of adhesion's change between two substrates": "an error in a change of 0.68 J/m², against a bar of 0.45 and 0.60 for predicting no change"}}, "warnings": ["A barrier below about 1 eV may be no barrier at all, since r²SCAN's Fermi level stops near its own conduction edge, which lies up to 0.8 eV below HSE06's.", "There is no Hubbard U, and no spin unless the metal is a magnet, so electrons that pass to the oxide's cations are poorly described."], "caution": "Some of these results are doubtful; see the notes after them.", "work_of_adhesion_J_per_m2": 1.49, "work_to_part_J_per_m2": 1.49, "work_to_part_before_sides_relax_J_per_m2": 2.37, "work_to_part_by_PET_MAD_J_per_m2": 1.1, "given_back_as_sides_relax_J_per_m2": {"film": 0.12, "ceramic": 0.76}, "contact_angle_degrees": 125, "metal_surface_energy_J_per_m2": 3.55, "ceramic_surface_energy_mean_of_both_faces_J_per_m2": 1.28, "first_layer_above_highest_ceramic_atom_angstrom": 1.92, "first_layer_to_nearest_ceramic_atom": {"Ir–Ti": {"least_angstrom": 2.59, "mean_angstrom": 2.98, "film_atoms": 8, "film_atoms_near_the_least": 4, "near_means_within_angstrom": 0.35}, "Ir–O": {"least_angstrom": 2.01, "mean_angstrom": 2.27, "film_atoms": 8, "film_atoms_near_the_least": 6, "near_means_within_angstrom": 0.35}}, "in_the_top_angstrom_of_a_cell_of_the_bare_face": "7 O and 2 Ti", "area_angstrom2": 57.2, "film_principal_strains": [0.0038, -0.0316], "angle_as_laid_between_film_shortest_in_plane_bond_and_face_shortest_repeat_degrees": 0.0, "k_mesh": [5, 3, 1], "electron_barrier_with_HSE06_edges_eV": 0.65, "ceramic_HSE06_gap_on_its_mesh_eV": 3.87, "barrier_range_over_the_middle_atoms_eV": 1.57, "barrier_definition": "The bulk's HSE06 conduction edge, lined up on the electrostatic potential at the slab's middle atoms, less the slab's r²SCAN+rVV10 Fermi level. The range is the span of those atoms' line-ups. That span is between single sites of a thin, relaxed slab, and isn't the mean's error. In 173 test designs the innermost atoms alone moved the mean by at most about 0.25 eV.", "bulk_HSE06_and_r2SCAN_edges_seconds_on_16_CPUs": 169, "crystals": ["TiO₂ is indexed in Pbca, with a = 5.121 Å, b = 9.170 Å, c = 5.443 Å, as DFT relaxed it. It started from the Crystallography Open Database's entry 9009087, which PET-MAD relaxed first."], "structure_relaxed_by_PET_MAD": {"cell_angstrom": [[0.0, 5.443, 0.0], [-10.503, 0.0, 0.0], [0.0, 0.0, 26.542]], "elements": ["Ti", "O", "O", "O", "Ti", "O", "O", "Ti", "O", "O", "O", "Ti", "Ti", "O", "O", "O", "Ti", "O", "O", "Ti", "O", "O", "O", "Ti", "Ti", "O", "O", "O", "Ti", "O", "O", "Ti", "O", "O", "O", "Ti", "Ti", "O", "O", "O", "Ti", "O", "O", "Ti", "O", "O", "O", "Ti", "Ir", "Ir", "Ir", "Ir", "Ir", "Ir", "Ir", "Ir", "Ir", "Ir", "Ir", "Ir", "Ir", "Ir", "Ir", "Ir", "Ir", "Ir", "Ir", "Ir", "Ir", "Ir", "Ir", "Ir", "Ir", "Ir", "Ir", "Ir", "Ir", "Ir", "Ir", "Ir"], "positions_angstrom": [[-10.172, 2.935, 6.616], [-6.05, 1.974, 5.5], [-0.985, 3.722, 5.784], [-8.752, 4.314, 5.97], [-4.798, 0.796, 6.253], [-8.629, 1.864, 6.11], [-3.241, 5.202, 6.058], [-7.122, 3.183, 6.277], [-3.63, 2.246, 6.528], [-0.433, 0.994, 6.458], [-6.075, 4.71, 6.454], [-1.69, 5.083, 6.922], [-9.16, 0.308, 7.065], [-5.045, 0.899, 8.089], [-10.273, 4.433, 7.96], [-7.306, 3.223, 8.161], [-3.476, 2.324, 8.275], [-7.833, 0.509, 8.415], [-1.94, 3.429, 8.383], [-6.151, 4.905, 8.569], [-2.271, 0.665, 8.569], [-9.879, 2.006, 8.496], [-4.76, 3.627, 8.73], [-0.387, 3.238, 9.452], [-8.133, 2.206, 9.537], [-3.741, 1.859, 10.28], [-9.127, 3.47, 10.573], [-6.254, 4.729, 10.432], [-2.368, 0.545, 10.416], [-6.548, 2.026, 10.613], [-0.69, 4.912, 10.61], [-4.948, 3.16, 10.766], [-1.083, 2.172, 10.867], [-8.708, 1.022, 11.053], [-3.524, 4.598, 10.901], [-9.827, 5.136, 11.823], [-6.846, 0.386, 11.862], [-2.482, 0.814, 12.447], [-7.993, 4.466, 12.568], [-4.877, 3.221, 12.578], [-1.338, 2.19, 12.836], [-5.349, 0.385, 12.87], [-10.29, 3.715, 13.085], [-3.731, 4.787, 12.85], [-10.158, 1.158, 13.084], [-7.503, 1.676, 13.229], [-2.282, 3.673, 13.271], [-8.807, 2.618, 12.449], [-17.967, 6.891, 15.253], [-15.622, 5.623, 14.966], [-13.182, 6.84, 15.301], [-20.933, 6.81, 15.207], [-17.979, 9.61, 15.269], [-15.602, 8.318, 14.964], [-13.23, 9.571, 15.25], [-20.792, 9.535, 15.246], [-19.526, 8.179, 17.141], [-16.9, 8.235, 17.223], [-14.295, 8.203, 17.233], [-11.652, 8.164, 17.146], [-19.529, 5.468, 17.13], [-16.911, 5.519, 17.244], [-14.301, 5.462, 17.243], [-11.664, 5.437, 17.123], [-18.226, 6.844, 19.125], [-15.6, 6.844, 19.125], [-12.975, 6.844, 19.125], [-20.852, 6.844, 19.125], [-18.226, 9.566, 19.125], [-15.6, 9.566, 19.125], [-12.975, 9.566, 19.125], [-20.852, 9.566, 19.125], [-19.539, 8.205, 21.042], [-16.913, 8.205, 21.042], [-14.288, 8.205, 21.042], [-11.662, 8.205, 21.042], [-19.539, 5.483, 21.042], [-16.913, 5.483, 21.042], [-14.288, 5.483, 21.042], [-11.662, 5.483, 21.042]]}, "structure_relaxed_by_DFT": {"cell_angstrom": [[0.0, 5.443, 0.0], [-10.503, 0.0, 0.0], [0.0, 0.0, 26.542]], "elements": ["Ti", "O", "O", "O", "Ti", "O", "O", "Ti", "O", "O", "O", "Ti", "Ti", "O", "O", "O", "Ti", "O", "O", "Ti", "O", "O", "O", "Ti", "Ti", "O", "O", "O", "Ti", "O", "O", "Ti", "O", "O", "O", "Ti", "Ti", "O", "O", "O", "Ti", "O", "O", "Ti", "O", "O", "O", "Ti", "Ir", "Ir", "Ir", "Ir", "Ir", "Ir", "Ir", "Ir", "Ir", "Ir", "Ir", "Ir", "Ir", "Ir", "Ir", "Ir", "Ir", "Ir", "Ir", "Ir", "Ir", "Ir", "Ir", "Ir", "Ir", "Ir", "Ir", "Ir", "Ir", "Ir", "Ir", "Ir"], "positions_angstrom": [[-10.172, 2.935, 6.616], [-6.05, 1.974, 5.5], [-0.985, 3.722, 5.784], [-8.752, 4.314, 5.97], [-4.798, 0.796, 6.253], [-8.629, 1.864, 6.11], [-3.241, 5.202, 6.058], [-7.122, 3.183, 6.277], [-3.63, 2.246, 6.528], [-0.433, 0.994, 6.458], [-6.075, 4.71, 6.454], [-1.69, 5.083, 6.922], [-9.16, 0.308, 7.065], [-5.045, 0.899, 8.089], [-10.273, 4.433, 7.96], [-7.306, 3.223, 8.161], [-3.476, 2.324, 8.275], [-7.833, 0.509, 8.415], [-1.94, 3.429, 8.383], [-6.151, 4.905, 8.569], [-2.271, 0.665, 8.569], [-9.879, 2.006, 8.496], [-4.76, 3.627, 8.73], [-0.387, 3.238, 9.452], [-8.133, 2.206, 9.537], [-3.739, 1.889, 10.267], [-9.111, 3.497, 10.558], [-6.268, 4.746, 10.42], [-2.352, 0.562, 10.428], [-6.549, 2.066, 10.601], [-0.694, 4.926, 10.602], [-4.921, 3.185, 10.794], [-1.062, 2.193, 10.825], [-8.71, 1.017, 11.015], [-3.559, 4.633, 10.874], [-9.835, 5.144, 11.814], [-6.856, 0.402, 11.836], [-2.524, 0.895, 12.368], [-7.984, 4.47, 12.601], [-4.859, 3.234, 12.623], [-1.375, 2.22, 12.974], [-5.336, 0.457, 12.781], [-10.296, 3.705, 13.051], [-3.718, 4.882, 12.842], [-10.149, 1.174, 13.033], [-7.493, 1.717, 13.161], [-2.223, 3.818, 13.118], [-8.829, 2.623, 12.391], [-17.944, 6.943, 15.16], [-15.582, 5.71, 14.881], [-13.038, 6.865, 15.227], [-20.837, 6.806, 15.134], [-17.934, 9.663, 15.139], [-15.547, 8.386, 14.794], [-13.104, 9.581, 15.142], [-20.755, 9.543, 15.156], [-19.461, 8.2, 17.04], [-16.835, 8.271, 17.091], [-14.242, 8.237, 17.093], [-11.597, 8.186, 17.05], [-19.467, 5.472, 17.037], [-16.86, 5.525, 17.142], [-14.25, 5.492, 17.128], [-11.613, 5.462, 17.026], [-18.169, 6.858, 19.007], [-15.544, 6.858, 19.007], [-12.918, 6.858, 19.007], [-20.795, 6.858, 19.007], [-18.169, 9.58, 19.007], [-15.544, 9.58, 19.007], [-12.918, 9.58, 19.007], [-20.795, 9.58, 19.007], [-19.482, 8.219, 20.924], [-16.856, 8.219, 20.924], [-14.231, 8.219, 20.924], [-11.605, 8.219, 20.924], [-19.482, 5.497, 20.924], [-16.856, 5.497, 20.924], [-14.231, 5.497, 20.924], [-11.605, 5.497, 20.924]]}, "notes_on_the_results": {"warnings": ["The first layer's atoms have moved sideways against one another by 0.5 Å in rms, so that layer has turned or rearranged under the rest of the film, and the results are for that structure. In PET-MAD this placing takes 1.10 J/m² to part, against a median of 1.10 for all 16."]}, "run_times": ["search of a film's placings with PET-MAD (80 atoms): 101 s on 16 vCPUs (AMD EPYC).", "r²SCAN+rVV10 relaxation of a slab, 5 runs (32 to 80 atoms): 30 to 315 s each on 16 vCPUs (AMD EPYC).", "r²SCAN+rVV10 levels of a slab (80 atoms): 72 s on 16 vCPUs (AMD EPYC)."]}